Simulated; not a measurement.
{"step": "Ti(CH3)CpCl2* → TiCpCl2* + CH3*", "abbreviations": {"Cp": "cyclopentadienyl, C5H5"}, "face": "γ-TiAl(110)", "about": "Part of a network of reactions for the thermal atomic layer deposition of TiAl on itself. The slab was cut from the crystal at rev-vdW-DF2's lattice (a = 2.808, c = 4.064 Å), and is 8.4 Å thick, with its lowest 57% of atoms held and Al outermost. Its indices are those of the usual four-atom cell, whose a is √2 times that one. In rev-vdW-DF2 it had the lowest surface energy, by only 1 to 3%, of 8 endings of 5 low-index faces that aren't polar, each in its smallest cell, at chemical potentials midway between those of the film's equilibria with its two neighbouring solids. In rev-vdW-DF2's tests of this slab with Cl, CO and an adatom, a finer k-mesh than the energies' moved an energy of adsorption by up to 0.02 eV (1.3%), a wider cell (where the site was the same) by 0.02 eV (1.4%), and more held layers by 0.09 eV (6.0%), where the percentages are of those energies' mean size. The film is taken to be this form of the crystal, though it may grow in another, or be amorphous. The clean slab has no moment in rev-vdW-DF2, but r²SCAN+rVV10 has a magnetic state that is 5 meV an atom lower, which isn't used.", "method": "Plane-wave PAW DFT in our DFT code. rev-vdW-DF2 made the structures and vibrations, from starts that learned potentials proposed, and r²SCAN+rVV10, optB88-vdW and RPBE are single points on those structures. optB88-vdW is close kin to rev-vdW-DF2, so their agreement shows little, and RPBE has no dispersion, so it binds large fragments too weakly. A star marks what is adsorbed. Each fragment is alone in its cell on a clean face, where a film that grows is crowded and rough. Energies are electronic, with no zero-point energy unless they say so. The slab is Al48Ti36, with its lowest 48 atoms held, in a cell of 1.37 nm² by 27.5 Å, with a dipole correction. Its k-mesh is 2×2 shifted for structures and 3×3 for energies, which are extrapolated from a Gaussian smearing of 0.2 eV. Each energy had a search for lower electronic states. rev-vdW-DF2's also tested for a magnet, and the other methods have spin only where it found one. Wavenumbers are with the slab held still, so by the reduced mass the stretch of a bond to one of its atoms is too low, by up to about half where that atom is much the lighter. Reactants and products are each at their lowest found, and apart, from runs that aren't among those timed here. Atoms count as bonded within 1.22 times the sum of their covalent radii plus 0.1 Å, and hollows of different stacking aren't told apart.", "search": "The learned potential PET-MAD began 36 scans and 80 guesses with the bonds half made, and refined the lowest. Another learned potential climbed from 32 copies of the lowest tops. A second search began from a low pose of Ti(CH3)CpCl2* that DFT had relaxed, and DFT also tried pulling that apart. DFT tried 1 of the lowest paths, and a lower one may exist. Moves between sites and conformers are taken to be faster than the step. One calculator jumped between all these structures, which is the likely cause of any warning on its trajectory's energy.", "known_errors": ["Against 15 barriers of small molecules on Ru, Rh, Ir and NiAl, derived from measurements (three are those of functionals that match molecular beams, one of them RPBE), the mean absolute error was 0.41 eV (46% of the mean size) in rev-vdW-DF2, 0.50 (55%) in r²SCAN+rVV10, 0.35 (39%) in optB88-vdW and 0.16 (18%) in RPBE. On average rev-vdW-DF2 put the 7 from the gas 0.56 eV (77%) too low, the 5 splittings on the surface 0.29 eV (31%) too low and the 3 recombinations 0.28 eV (22%) too high. In rev-vdW-DF2, 29 differences between them of over 0.2 eV (0.87 on average) were 58% off, and 86% had the right sign. So rev-vdW-DF2 missed our pass mark (0.2 eV and 25%, with differences under 50% off and 85% right in sign). RPBE met it. Trends between faces are barely tested. No measured case had a halogen, a precursor or a large ligand, or was on Mo or a silicide.", "In all 26 whole reactions that were checked against tabulated enthalpies (of metal halides, carbonyls and RuO₄), all four methods put the way from the gaseous precursor to the film too far uphill, by a mean 1.6 to 1.9 eV a molecule (47% to 57% of the mean size). Their spread doesn't show this error, and how it's shared among the steps is unknown.", "A random 162 steps were searched again on PET-MAD alone, about three times as hard and from another seed. In rev-vdW-DF2 its top was over 0.1 eV lower (about 14% of a typical barrier) in 24, and that much higher in 11. Only 10 of the lower ones were converged saddles that lead to the products, and those were at most 0.5 eV lower.", "As a test of the program alone, VASP made r²SCAN+rVV10 single points on the same structures for 1099 steps of smaller fragments without spin. Its barriers differed from our DFT code's by a mean 0.004 eV (0.6% of their mean size), and by at most 0.03."], "outcome": "The top is a saddle that was converged on DFT's forces, with a negative curvature along its mode. DFT relaxations from its two sides gave the structures before and after it. Those could stop at 0.05 eV/Å, so either may be a shelf and no true minimum. It's the highest point of a path of several stages, not all of which DFT followed. The reactants are still whole on both sides of this saddle, so it only changes how they're bound. ", "top_above_the_reactants_eV": {"rev-vdW-DF2": 0.58, "r²SCAN+rVV10": 0.59, "optB88-vdW": 0.57, "RPBE": 0.4, "range": "0.19 eV, 36% of their mean size (0.02 eV without RPBE)"}, "reaction_energy_eV": {"rev-vdW-DF2": -0.56, "r²SCAN+rVV10": -0.53, "optB88-vdW": -0.57, "RPBE": -0.92, "range": "0.39 eV, 60% of their mean size (0.04 eV without RPBE)", "signs": "agree"}, "rates": {"about": "By transition-state theory, at kT/h over the highest in free energy of the top and the two sides, with no tunnelling, diffusion or count of equivalent paths. Where two fragments meet, a constant is per site, and is to be multiplied by both coverages. The adsorbate's atoms vibrate harmonically on a rigid slab, with imaginary modes and those under 50 cm⁻¹ raised to that, which understates the entropy of what is loosely bound.", "°C": [200, 300, 400], "forward": {"rev-vdW-DF2_zero_point_change_to_the_top_eV": 0.05, "rev-vdW-DF2_prefactor_over_the_top_at_300_°C_per_s": "7.7e+12", "log10_rate_constant_per_s": {"rev-vdW-DF2": [6.2, 7.4, 8.2], "r²SCAN+rVV10": [6.1, 7.3, 8.1], "optB88-vdW": [6.4, 7.5, 8.3], "RPBE": [8.1, 8.9, 9.5], "range": [2.0, 1.6, 1.4], "range_without_RPBE": [0.3, 0.2, 0.2]}}, "backward": {"rev-vdW-DF2_zero_point_change_to_the_top_eV": 0.01, "rev-vdW-DF2_prefactor_over_the_top_at_300_°C_per_s": "6.0e+11", "log10_rate_constant_per_s": {"rev-vdW-DF2": [-0.4, 1.7, 3.2], "r²SCAN+rVV10": [-0.2, 1.9, 3.3], "optB88-vdW": [-0.4, 1.7, 3.2], "RPBE": [-2.3, 0.1, 1.9], "range": [2.1, 1.8, 1.4], "range_without_RPBE": [0.2, 0.2, 0.1]}}}, "in_rev-vdW-DF2": {"apart": {"Ti(CH3)CpCl2*": "Ti to 4 Al and 1 Ti; C to 1 Al (×2); Cl to 1 Al (×2)", "TiCpCl2*": "Ti to 4 Al and 1 Ti; Cl to 1 Al (×2)", "CH3*": "C to 1 Al"}, "along_the_path": {"before": {"eV_against_the_top_on_the_structures_mesh": -0.05, "parting_Ti1–C2_Å": 2.15, "bonded": "Ti to 1 Al; Cl to 1 Al (×2)"}, "top": {"eV_against_the_top_on_the_structures_mesh": 0.0, "parting_Ti1–C2_Å": 2.21, "bonded": "Ti to 3 Al and 1 Ti; Cl to 1 Al (×2)"}, "after": {"eV_against_the_top_on_the_structures_mesh": -0.37, "parting_Ti1–C2_Å": 2.56, "bonded": "Ti to 4 Al and 1 Ti; C to 1 Al; Cl to 1 Al (×2)"}}, "at_the_top": {"bonds_to_the_slab_Å": {"Ti1–Al(s)": [3.12, 3.2, 3.26], "Ti1–Ti(s)": [3.33], "Cl16–Al(s)": [2.24], "Cl17–Al(s)": [2.26]}, "own_bonds_Å": {"Ti1–C2": 2.21, "Ti1–C6": 2.44, "Ti1–C8": 2.4, "C6–C8": 1.42, "Ti1–C10": 2.39, "C8–C10": 1.42, "Ti1–C12": 2.46, "C10–C12": 1.43, "Ti1–C14": 2.5, "C6–C14": 1.41, "C12–C14": 1.42, "Ti1–Cl16": 2.66, "Ti1–Cl17": 2.64}, "bader_charge_e": -0.99, "bader_charges_e": {"Ti1": 1.51, "C2": -0.38, "C6": -0.11, "C8": -0.11, "C10": -0.16, "C12": -0.23, "C14": -0.1, "Cl16": -0.81, "Cl17": -0.81}, "work_function_eV": {"clean": 4.29, "with_it": 4.18}, "d_band_centre_of_the_bonded_atoms_when_clean_eV": 1.13, "largest_move_of_a_slab_atom_Å": 0.15, "wavenumbers_cm-1": "73i 44 50 55 70 89 127 135 154 173 184 220 233 257 266 282 303 320 427 549 585 589 667 793 809 810 827 843 899 912 998 1014 1051 1065 1131 1145 1246 1358 1363 1368 1387 1425 1432 2838 2962 3028 3050 3128 3146 3166 3170", "structure_Å": "Ti1 0.00 0.00 2.14; C2 -1.28 1.49 3.15; H3 -1.75 1.02 4.02; H4 -2.12 1.83 2.51; H5 -0.73 2.39 3.47; C6 0.83 -0.29 4.41; H7 0.64 0.50 5.14; C8 -0.04 -1.36 4.11; H9 -1.01 -1.54 4.57; C10 0.54 -2.13 3.07; H11 0.10 -3.01 2.60; C12 1.80 -1.55 2.77; H13 2.60 -2.01 2.17; C14 1.98 -0.42 3.60; H15 2.84 0.23 3.60; Cl16 -2.40 -1.12 2.35; Cl17 1.56 2.13 2.25; Ti(s) -0.11 0.17 -1.18; Al(s) 1.97 -1.20 0.03; Al(s) -2.17 -1.22 0.12; Al(s) 2.00 1.58 0.10"}}, "doubts": ["Some of these results are doubtful; see the notes after them."], "notes_on_the_results": {"doubts": ["TiCpCl2* has a moment, but r²SCAN+rVV10 would make the whole slab a magnet. So that method ran without spin, and its energy includes rev-vdW-DF2's change with spin, of -0.02 eV.", "TiCpCl2* has a moment in RPBE that differs from rev-vdW-DF2's by over 2 μB, so that energy may include the slab's own magnetism."]}, "run_times": ["a search for a fragment's poses with the learned potential PET-MAD (101 atoms): 1,279 s on 16 vCPUs (Intel Xeon).", "a search for a step's saddles with the learned potential PET-MAD, 2 runs (101 atoms): 1,781 to 5,999 s each on 16 vCPUs (AMD EPYC, Intel Xeon).", "rev-vdW-DF2 search for a saddle and its ends in our DFT code, with the learned potential PET-MAD choosing the steps, 3 runs (101 atoms): 1,540 to 22,834 s each on 16 vCPUs (AMD EPYC, Intel Xeon).", "rev-vdW-DF2 relaxation of a slab in our DFT code (84 atoms): 24 s on 16 vCPUs (AMD EPYC).", "rev-vdW-DF2 single point on a slab in our DFT code, with a search for lower electronic states, 2 runs (84 atoms): 22 to 315 s each on 16 vCPUs (AMD EPYC).", "r²SCAN+rVV10 single point on a slab in our DFT code, with a search for lower electronic states, 2 runs (84 to 101 atoms): 122 to 200 s each on 16 vCPUs (AMD EPYC).", "optB88-vdW single point on a slab in our DFT code, with a search for lower electronic states, 2 runs (84 to 101 atoms): 37 to 172 s each on 16 vCPUs (AMD EPYC).", "RPBE single point on a slab in our DFT code, with a search for lower electronic states, 2 runs (84 to 101 atoms): 27 to 83 s each on 16 vCPUs (AMD EPYC).", "searches for saddles and their ends with a learned potential, and not DFT (101 atoms): 28 s on one shared H100.", "rev-vdW-DF2 single point on a slab in our DFT code, with a search for lower electronic states (101 atoms): 281 s on 32 vCPUs (Intel Xeon).", "rev-vdW-DF2 force constants of an adsorbate by finite differences in our DFT code, 3 runs (101 atoms): 843 to 2,624 s each on 16 vCPUs (AMD EPYC, Intel Xeon)."]}